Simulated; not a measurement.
{"material": "amorphous In₇₄Mg₂₆ oxide", "nominal_atomic_percent": {"In": 31.22, "Mg": 10.97, "O": 57.81}, "how_its_cells_were_made": "The learned potential PET-MAD-S 1.6 cooled 6 melts of about 100 atoms (starting temperature 3100 to 3600 K) at 72 to 670 K/ps, with its pressure corrected to DFT's, to 45% of their starting temperature, and then to 300 K in a few ps. VASP, in r²SCAN+rVV10 without spin, then relaxed each glass's atoms and volume at 0 K. Springs kept the hot anions from pairing. So fast a quench leaves more disorder than a real glass has, and the composition may really crystallise or unmix.", "cells": 6, "density": {"method": "The volume that VASP's r²SCAN+rVV10 gave after the learned potential's quench.", "known_error": "It was 4% from the measured density (root mean square) in 45 oxide glasses and dense films.", "g_per_cm3": 6.15}, "thermal_conductivity": {"method": "Calculated by the harmonic theory of Allen and Feldman, in r²SCAN+rVV10 without spin, by our plane-wave PAW DFT code. That relaxed each cell's atoms again at its volume, to 0.003 eV/Å, and found its force constants by perturbation theory, at 500 eV and Γ. They were interpolated to 4×4×4 wavevectors, with the long-ranged forces of the Born charges. A mode's diffusivity sums its couplings to the others by the heat flux, and we gave that sum's delta function a Gaussian's standard deviation of 1 to 1.1 meV, which is four spacings of the lower half of the modes. The modes have Bose–Einstein statistics, and the structure is frozen at every temperature. Anharmonicity, the long free paths of sound waves, any electrons' heat and a film's interfaces are left out.", "known_error": "It usually reads low, and it failed its check on films. For about 55 bulk oxide glasses at room temperature, it gave a median 0.8 of the measured value, and 0.65 to 1.1 for eight in ten. About a quarter of those were measured as diffusivities, which we multiplied by our own heat capacities. For 19 oxide and nitride films the median was 0.8 too, but that range was 0.5 to 1.6, and it predicted the changes between one laboratory's films no better than assuming none. In–Zn and In–Ga–Zn oxides read 0.45 to 0.75, and no oxide of Hf or Zr could be checked. Other temperatures are nearly unchecked, and the cold values can be much lower still, as Si₃N₄'s was at 100 K.", "numerical_tests": "In tests on three to fourteen oxide cells each, other k-points, a higher cutoff or HSE06 moved the value at 300 K by under 2%. Twice the atoms moved Al₂O₃'s by 2%, and SiO₂'s by −1 ± 8%. VASP's force constants, with our own sum, agreed within 3% in two cells.", "cautions": ["Some of these results are doubtful; see the notes after them."], "at_300_k_w_per_m_k": 0.808, "its_standard_error_over_the_cells": 0.007, "by_cell_at_300_k_w_per_m_k": {"1": 0.792, "2": 0.815, "3": 0.813, "4": 0.783, "5": 0.831, "6": 0.812}, "thermal_diffusivity_at_300_k_mm2_per_s": 0.319, "by_temperature_w_per_m_k": {"100 K": 0.428, "150 K": 0.578, "200 K": 0.685, "250 K": 0.758, "300 K": 0.808, "400 K": 0.867, "500 K": 0.899, "600 K": 0.917}, "notes_on_the_results": {"cautions": ["In cells 1 and 6, the Bragg reflections are near or over our limit for a glass, so there may be some crystalline order."]}}, "minimum_thermal_conductivity": {"method": "Cahill and Pohl's formula, for comparison, with the speeds of sound from Voigt's averages of VASP's r²SCAN+rVV10 elastic constants. For those a learned potential proposed how the ions follow a strain.", "known_error": "For about 75 oxides and nitrides, the value at 300 K was a median 1.0 times the measured one, and 0.7 to 1.6 for eight in ten. Such cells' Young's moduli average about a fifth under the measured ones, so the speeds are probably a tenth low.", "longitudinal_and_transverse_speeds_km_per_s": [5.17, 2.6], "at_300_k_w_per_m_k": 0.93, "at_high_temperature_w_per_m_k": 1.0}, "thermodynamics": {"method": "Our harmonic sums over the same r²SCAN+rVV10 modes of our DFT code, at constant volume.", "known_error": "They weren't checked against measurements. They leave out anharmonicity, expansion, the glass transition and the configurational entropy.", "heat_capacity_j_per_g_k": {"100 K": 0.175, "150 K": 0.262, "200 K": 0.33, "250 K": 0.378, "300 K": 0.412, "400 K": 0.453, "500 K": 0.475, "600 K": 0.489}, "vibrational_entropy_at_300_k_j_per_k_and_mole_of_atoms": 21.1, "zero_point_energy_mev_per_atom": 62.0}, "vibrations": {"method": "Our sums over the same harmonic r²SCAN+rVV10 modes and Allen–Feldman diffusivities of our DFT code, with the cells pooled. A participation ratio is 1 where all atoms share a mode's energy equally.", "known_error": "They weren't checked against measurements. In four cells of various glasses, VASP's wavenumbers agreed within about 5 cm⁻¹ (root mean square). So small a cell describes the lowest band poorly, and overstates a localised mode's participation ratio.", "columns": ["per cent of the modes", "their mean diffusivity in mm²/s", "per cent of the conductivity at 300 K", "their mean participation ratio at Γ", "per cent of the infrared intensity at Γ, by the Born charges of every cell"], "by_wavenumber_per_cm": {"0 to 50": [1.6, 0.995, 6.2, 0.19, 0.2], "50 to 100": [8.5, 0.493, 16.4, 0.25, 1.1], "100 to 150": [11.2, 0.405, 17.6, 0.28, 1.9], "150 to 200": [9.2, 0.348, 12.0, 0.33, 3.4], "200 to 250": [7.5, 0.263, 7.2, 0.36, 5.4], "250 to 300": [7.6, 0.23, 6.0, 0.34, 8.9], "300 to 350": [8.6, 0.238, 6.7, 0.34, 12.4], "350 to 400": [8.1, 0.275, 6.8, 0.33, 17.0], "400 to 450": [7.7, 0.298, 6.5, 0.33, 19.2], "450 to 500": [7.8, 0.273, 5.6, 0.31, 12.2], "500 to 550": [7.1, 0.227, 3.9, 0.29, 8.0], "550 to 600": [6.4, 0.203, 2.8, 0.25, 5.0], "600 to 650": [5.5, 0.163, 1.8, 0.17, 3.3], "650 to 700": [2.7, 0.091, 0.4, 0.08, 1.5], "700 to 750": [0.6, 0.033, 0.0, 0.03, 0.5]}}, "dielectric_response": {"method": "Perturbation theory in r²SCAN+rVV10 by our DFT code, on a shifted 2×2×2 mesh, with the ions' part from the harmonic modes at Γ. One soft mode can dominate that part in a cell, so these are medians over every cell.", "known_error": "These weren't themselves checked against measurements. In 356 oxide cells both constants were a median 2% above those of a method in VASP, whose static constant erred by about 25% against measured oxides. That one was 1.6 to 1.8 times too high for five of nine films with much La or Zr, and only 0.4 to 0.6 of the four highest measured constants, those of Nb₂O₅, SrTa₂O₆, LaLuO₃ and a bismuth borate.", "electronic_dielectric_constant": 4.21, "static_dielectric_constant": 14.3, "mean_born_charges_e": {"In": 3.18, "Mg": 2.06, "O": -2.11}}, "notes_on_the_results": {"remarks": ["3 of the 6 melts showed Bragg peaks at first, and ended amorphous only when cooled again, faster."]}, "run_times": ["r²SCAN+rVV10 relaxation, perturbation theory with a field and Allen–Feldman sums in our DFT code, 6 runs (97 to 102 atoms): 499 to 774 s each on 16 vCPUs (AMD EPYC)."]}